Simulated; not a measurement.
{"formula": "(NH4)2CrO4", "space_group": "C2/m", "property": "electric field gradients and quadrupole couplings", "method": {"name": "r²SCAN+rVV10", "program": "dft", "known_error": "In our tests on 74 crystals, 83 quadrupole couplings of various elements lay typically 10% from the measured ones, and within 25% four times in five, though small ones can be far off."}, "notes": ["The gradients are for atoms at rest. Vzz is the tensor's principal value of largest size. A coupling is the size of eQVzz/h, for the isotope's tabulated quadrupole moment Q (Stone, IAEA, INDC(NDS)-0833, 2021). A site's number counts its element's sites in the structure's order.", "Our tests had no ²H, and no ¹⁴N in a molecule. Where water or a CH₃, NH₃ or NH₄ group turns, a measured coupling is an average, and can be far smaller.", "The remaining notes are on the crystal's structure and ground state.", "In a chromate or an alkali metal's vanadate, the gap in r²SCAN+rVV10 can be too wide, as four were by 15 to 23% in our tests."], "values": {"sites": {"N1": {"Vzz_1e21_V_per_m2": -0.4, "asymmetry": 0.63, "Vzz_axis": "at 80° to the line to its nearest atom, an H", "isotope": "14N", "quadrupole_coupling_size_MHz": 0.196, "highest_NQR_line_MHz": 0.178}, "N2": {"Vzz_1e21_V_per_m2": -0.198, "asymmetry": 0.67, "Vzz_axis": "towards a neighbouring H", "isotope": "14N", "quadrupole_coupling_size_MHz": 0.098, "highest_NQR_line_MHz": 0.09}, "H1": {"Vzz_1e21_V_per_m2": 2.58, "asymmetry": 0.0, "isotope": "2H", "quadrupole_coupling_size_MHz": 0.178, "highest_NQR_line_MHz": 0.134}, "H2": {"Vzz_1e21_V_per_m2": 2.59, "asymmetry": 0.01, "isotope": "2H", "quadrupole_coupling_size_MHz": 0.179, "highest_NQR_line_MHz": 0.135}, "H3": {"Vzz_1e21_V_per_m2": 2.57, "asymmetry": 0.02, "isotope": "2H", "quadrupole_coupling_size_MHz": 0.177, "highest_NQR_line_MHz": 0.134}, "H4": {"Vzz_1e21_V_per_m2": 2.82, "asymmetry": 0.03, "isotope": "2H", "quadrupole_coupling_size_MHz": 0.195, "highest_NQR_line_MHz": 0.147}, "H5": {"Vzz_1e21_V_per_m2": 3.04, "asymmetry": 0.04, "isotope": "2H", "quadrupole_coupling_size_MHz": 0.21, "highest_NQR_line_MHz": 0.159}, "H6": {"Vzz_1e21_V_per_m2": 2.83, "asymmetry": 0.01, "isotope": "2H", "quadrupole_coupling_size_MHz": 0.195, "highest_NQR_line_MHz": 0.147}, "Cr": {"Vzz_1e21_V_per_m2": 0.83, "asymmetry": 0.5, "isotope": "53Cr", "quadrupole_coupling_size_MHz": 3.02, "highest_NQR_line_MHz": 1.57}, "O1": {"Vzz_1e21_V_per_m2": 3.48, "asymmetry": 0.38, "isotope": "17O", "quadrupole_coupling_size_MHz": 2.15, "highest_NQR_line_MHz": 0.628}, "O2": {"Vzz_1e21_V_per_m2": 3.24, "asymmetry": 0.43, "isotope": "17O", "quadrupole_coupling_size_MHz": 2.0, "highest_NQR_line_MHz": 0.582}, "O3": {"Vzz_1e21_V_per_m2": 2.99, "asymmetry": 0.32, "isotope": "17O", "quadrupole_coupling_size_MHz": 1.85, "highest_NQR_line_MHz": 0.544}}}, "structure": {"cell": {"a": 12.106, "b": 6.208, "c": 7.483, "beta": 115.29}, "sites": [["N", "4i", 0.0031, 0, 0.2484], ["N", "4i", 0.3322, 0, 0.2646], ["H", "4i", 0.0718, 0, 0.7184], ["H", "4i", 0.0823, 0, 0.3793], ["H", "4i", 0.3555, 0, 0.4152], ["H", "4i", 0.4119, 0, 0.2461], ["H", "8j", -0.0009, 0.1342, 0.1657], ["H", "8j", 0.221, 0.368, 0.8027], ["Cr", "4i", 0.3342, 0, 0.7886], ["O", "4i", 0.1888, 0, 0.6296], ["O", "4i", 0.4222, 0, 0.6714], ["O", "8j", 0.1383, 0.2845, 0.0733]], "relaxed_in": "r²SCAN+rVV10", "starting_structure": "a measured one from the Crystallography Open Database"}, "ground_state": {"method": "r²SCAN+rVV10", "program": "dft", "energy_above_hull_meV_per_atom": 95, "magnetic_order": "none"}, "notes_on_the_results": {"notes": ["By Löwdin's projections, N1's p orbital along the axis of Vzz holds 1.42 electrons, and the two across it 1.40 each on average; N2's p orbital along the axis of Vzz holds 1.42 electrons, and the two across it 1.41 each on average. These counts move charge from anions to cations, so they compare only between sites with like neighbours, and to about 0.03 electron. In our tests an imbalance of under 0.2 electron followed the gradient poorly."]}, "run_times": {"this_property": ["r²SCAN+rVV10 single point with electric field gradients (30 atoms, 180 k-points): 8 s on 16 vCPUs (Intel Xeon).", "r²SCAN+rVV10 single point (30 atoms, 180 k-points): 24 s on 16 vCPUs (Intel Xeon).", "Together these used 8.5 vCPU-minutes."]}}